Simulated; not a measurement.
{"formula": "Bi10O12(SeO4)3", "space_group": "C2", "property": "electric field gradients and quadrupole couplings", "method": {"name": "r²SCAN", "program": "dft", "known_error": "In our tests on 74 crystals, 83 quadrupole couplings of various elements lay typically 10% from the measured ones, and within 25% four times in five, though small ones can be far off."}, "notes": ["The gradients are for atoms at rest. Vzz is the tensor's principal value of largest size. A coupling is the size of eQVzz/h, for the isotope's tabulated quadrupole moment Q (Stone, IAEA, INDC(NDS)-0833, 2021, and for Bi arXiv:2503.19488). A site's number counts its element's sites in the structure's order. The gradients are calculated with harder PAW data than usual, which can change the gradients at elements other than Bi by about a tenth.", "Spin–orbit coupling is left out, which can move the gradients at and beside Bi. In our tests it moved some heavy elements' by next to nothing, and Bi's in Bi₂Se₃ by over half.", "The remaining notes are on the crystal's structure and ground state.", "With spin–orbit coupling a gap in r²SCAN is usually too narrow, so it needn't be nearer the real one than the gap without."], "caution": "Some of these results are doubtful; see the notes after them.", "structure": {"cell": {"a": 23.791, "b": 5.706, "c": 8.502, "beta": 97}, "sites": [["Bi", "4c", 0.0347, 0, 0.3156], ["Bi", "4c", 0.077, 0.4985, 0.5877], ["Bi", "4c", 0.1463, 0.4959, 0.2398], ["Bi", "4c", 0.1933, 0.9236, 0.5443], ["Bi", "4c", 0.2412, 0.4961, 0.8152], ["Se", "2a", 0, 0.4875, 0], ["Se", "4c", 0.1304, 0.9728, 0.9177], ["O", "2b", 0, 0.2064, 0.5], ["O", "2b", 0, 0.7231, 0.5], ["O", "4c", 0.0201, 0.3278, 0.8553], ["O", "4c", 0.0526, 0.6543, 0.079], ["O", "4c", 0.0798, 0.9031, 0.7759], ["O", "4c", 0.1007, 0.274, 0.3942], ["O", "4c", 0.1077, 0.7578, 0.4154], ["O", "4c", 0.1127, 0.0972, 0.0794], ["O", "4c", 0.1686, 0.7366, 0.9735], ["O", "4c", 0.1739, 0.1518, 0.8371], ["O", "4c", 0.1771, 0.5726, 0.6336], ["O", "4c", 0.2207, 0.7593, 0.3395], ["O", "4c", 0.2235, 0.2758, 0.3129]], "relaxed_in": "r²SCAN", "starting_structure": "a guess, made by putting other elements into another crystal's structure, and relaxing or resizing it with learned potentials"}, "values": {"sites": {"Bi1": {"Vzz_1e21_V_per_m2": -31.0, "asymmetry": 0.36, "Vzz_axis": "at 27° to its shortest bond (to O)", "isotope": "209Bi", "quadrupole_coupling_size_MHz": 317, "highest_NQR_line_MHz": 52.2}, "Bi2": {"Vzz_1e21_V_per_m2": -31.6, "asymmetry": 0.67, "Vzz_axis": "at 48° to its shortest bond (to O)", "isotope": "209Bi", "quadrupole_coupling_size_MHz": 322, "highest_NQR_line_MHz": 51.7}, "Bi3": {"Vzz_1e21_V_per_m2": 25.4, "asymmetry": 0.74, "Vzz_axis": "at 78° to its shortest bond (to O)", "isotope": "209Bi", "quadrupole_coupling_size_MHz": 259, "highest_NQR_line_MHz": 41.3}, "Bi4": {"Vzz_1e21_V_per_m2": -45.8, "asymmetry": 0.49, "Vzz_axis": "at 42° to its shortest bond (to O)", "isotope": "209Bi", "quadrupole_coupling_size_MHz": 467, "highest_NQR_line_MHz": 76.3}, "Bi5": {"Vzz_1e21_V_per_m2": -71.0, "asymmetry": 0.23, "Vzz_axis": "at 32° to its shortest bond (to O)", "isotope": "209Bi", "quadrupole_coupling_size_MHz": 725, "highest_NQR_line_MHz": 120}, "Se1": {"Vzz_1e21_V_per_m2": -1.42, "asymmetry": 0.12}, "Se2": {"Vzz_1e21_V_per_m2": -3.05, "asymmetry": 0.67}, "O1": {"Vzz_1e21_V_per_m2": -3.27, "asymmetry": 0.87, "isotope": "17O", "quadrupole_coupling_size_MHz": 2.02, "highest_NQR_line_MHz": 0.546}, "O2": {"Vzz_1e21_V_per_m2": -1.53, "asymmetry": 0.6, "isotope": "17O", "quadrupole_coupling_size_MHz": 0.946, "highest_NQR_line_MHz": 0.267}, "O3": {"Vzz_1e21_V_per_m2": 17.1, "asymmetry": 0.18, "isotope": "17O", "quadrupole_coupling_size_MHz": 10.6, "highest_NQR_line_MHz": 3.15}, "O4": {"Vzz_1e21_V_per_m2": 16.7, "asymmetry": 0.15, "isotope": "17O", "quadrupole_coupling_size_MHz": 10.3, "highest_NQR_line_MHz": 3.08}, "O5": {"Vzz_1e21_V_per_m2": 18.0, "asymmetry": 0.11, "isotope": "17O", "quadrupole_coupling_size_MHz": 11.2, "highest_NQR_line_MHz": 3.34}, "O6": {"Vzz_1e21_V_per_m2": -5.89, "asymmetry": 0.2, "isotope": "17O", "quadrupole_coupling_size_MHz": 3.64, "highest_NQR_line_MHz": 1.08}, "O7": {"Vzz_1e21_V_per_m2": -2.03, "asymmetry": 0.18, "isotope": "17O", "quadrupole_coupling_size_MHz": 1.25, "highest_NQR_line_MHz": 0.374}, "O8": {"Vzz_1e21_V_per_m2": 18.1, "asymmetry": 0.1, "isotope": "17O", "quadrupole_coupling_size_MHz": 11.2, "highest_NQR_line_MHz": 3.35}, "O9": {"Vzz_1e21_V_per_m2": 16.8, "asymmetry": 0.09, "isotope": "17O", "quadrupole_coupling_size_MHz": 10.4, "highest_NQR_line_MHz": 3.11}, "O10": {"Vzz_1e21_V_per_m2": 16.7, "asymmetry": 0.07, "isotope": "17O", "quadrupole_coupling_size_MHz": 10.3, "highest_NQR_line_MHz": 3.09}, "O11": {"Vzz_1e21_V_per_m2": -6.38, "asymmetry": 0.77, "isotope": "17O", "quadrupole_coupling_size_MHz": 3.95, "highest_NQR_line_MHz": 1.08}, "O12": {"Vzz_1e21_V_per_m2": -5.79, "asymmetry": 0.68, "isotope": "17O", "quadrupole_coupling_size_MHz": 3.59, "highest_NQR_line_MHz": 1.0}, "O13": {"Vzz_1e21_V_per_m2": -5.34, "asymmetry": 0.47, "isotope": "17O", "quadrupole_coupling_size_MHz": 3.3, "highest_NQR_line_MHz": 0.953}}}, "ground_state": {"method": "r²SCAN", "program": "dft", "energy_above_hull_meV_per_atom": 0, "magnetic_order": "none"}, "notes_on_the_results": {"notes": ["By Löwdin's projections, Bi2's p orbital along the axis of Vzz holds 0.60 electrons, and the two across it 0.51 each on average; Bi4's p orbital along the axis of Vzz holds 0.64 electrons, and the two across it 0.51 each on average; Bi5's p orbital along the axis of Vzz holds 0.71 electrons, and the two across it 0.51 each on average. These counts move charge from anions to cations, so they compare only between sites with like neighbours, and to about 0.03 electron. In our tests such counts followed large changes of a gradient, but not always those of about 10%.", "Where the asymmetry is near 1, Vzz's sign and axis say little.", "The remaining notes are on the crystal's structure and ground state.", "The ground state's band edges weren't searched for again with spin–orbit coupling, so its gap with that may be too wide.", "Without spin–orbit coupling, a wide gap in r²SCAN of an oxide of Bi is typically within about 10% of the measured edge of absorption."]}, "run_times": {"this_property": ["r²SCAN single point with electric field gradients (37 atoms, 80 k-points, 800 eV cutoff): 89 s on 16 vCPUs (AMD EPYC).", "r²SCAN single point (37 atoms, 80 k-points): 49 s on 16 vCPUs (AMD EPYC).", "Together these used 37 vCPU-minutes."]}}